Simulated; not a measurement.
{"formula": "BaAu2Te2S6", "space_group": "P-1", "property": "effective masses", "method": {"name": "r²SCAN+rVV10 without spin–orbit coupling or phonons, as the bare bands' conductivity masses, averaged over each edge's carriers at 300 K", "program": "The DFT code and BoltzTraP2 26.3.1", "known_error": "In our tests against HSE06 with spin–orbit coupling, r²SCAN's mean masses were 8% off for the electrons of 12 semiconductors and 13% off for the holes of nine, which were mostly too light."}, "notes": ["A carrier's mass is the harmonic mean over directions.", "The distance to the next band is the least at one k-point, among the states within 0.1 eV of the edge.", "Spin–orbit coupling on its heavy atoms can change the masses markedly.", "Coordinates of k are in the reciprocal axes of the conventional cell.", "The remaining notes are on the crystal's structure and ground state.", "The gap in r²SCAN+rVV10 is typically 20 to 30% too narrow, by our tests.", "With spin–orbit coupling a gap in r²SCAN+rVV10 is usually too narrow, so it needn't be nearer the real one than the gap without."], "structure": {"cell": {"a": 7.32, "b": 7.456, "c": 8.05, "alpha": 118.72, "beta": 86.32, "gamma": 117.21}, "sites": [["Ba", "1a", 0, 0, 0], ["Au", "2i", 0.2185, 0.8726, 0.5174], ["Te", "2i", 0.3414, 0.668, 0.0339], ["S", "2i", 0.0911, 0.7912, 0.2236], ["S", "2i", 0.3607, 0.9295, 0.793], ["S", "2i", 0.3901, 0.5145, 0.2116]], "relaxed_in": "r²SCAN+rVV10", "starting_structure": "a calculated one from the Alexandria database"}, "values": {"electron_mass_mₑ": 1.5, "electron_masses_by_direction_mₑ": {"at 20° from [1−10]": 0.95, "at 17° from [111]": 1.8, "at 14° from [110]": 2.9}, "electron_density_of_states_mass_mₑ": 2.5, "effective_density_of_conduction_states_at_300_K_per_cm3": 9.9e+19, "conduction_bottom_at": "zone-boundary point k = (0, 0.5, 0)", "distance_to_the_next_conduction_band_eV": 0.3, "hole_mass_mₑ": 1.4, "hole_masses_by_direction_mₑ": {"at 22° from a": 0.97, "at 8° from [11−1]": 1.7, "at 17° from [011]": 2.2}, "hole_density_of_states_mass_mₑ": 2.5, "effective_density_of_valence_states_at_300_K_per_cm3": 9.8e+19, "valence_top_at": "near k = (0.04, −0.53, 0.44)", "distance_to_the_next_valence_band_eV": 0.12}, "ground_state": {"method": "r²SCAN+rVV10", "program": "dft", "energy_above_hull_meV_per_atom": 141, "magnetic_order": "none"}, "run_times": {"this_property": ["r²SCAN+rVV10 single point with band energies, 5 runs (11 atoms, 36 k-points): from 12 s (bands at 92 k-points) to 18 s (bands at 320 k-points) on 16 vCPUs, summing to 80 s.", "r²SCAN+rVV10 single point with band energies (11 atoms, 36 k-points, bands at 2 k-points): 8 s on 4 vCPUs (AMD EPYC).", "BoltzTraP2, band interpolation and Boltzmann transport (11 atoms, 6 bands, 613 irreducible k-points): 11 s on 4 vCPUs (AMD EPYC).", "Together these used 23 vCPU-minutes."]}}